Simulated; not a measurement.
{"formula": "RbPuGeTe3", "space_group": "P2_1/m", "property": "band gap", "method": {"name": "HSE06, without phonons or spin–orbit coupling", "program": "dft", "known_error": "We have no test on such magnets, and in our tests on four magnetic dioxides of actinides HSE06 missed the measured gap by 0.3 eV on average."}, "notes": ["The least direct gap is taken within one spin.", "HSE06's band edges were sought on its k-mesh, at points where the ground state's bands lie at or near their edges, and where its own levels pointed to a narrower gap. So a place that symmetry doesn't fix is usually taken from those bands, and is only rough.", "Spin–orbit coupling, which is left out, splits a partly filled f shell, and may change this gap markedly.", "Coordinates of k are in the reciprocal axes of the conventional cell.", "The remaining notes are on the crystal's structure and ground state.", "A partly filled 5f shell has several states in r²SCAN, and a calculation can end in one that is up to 0.1 eV per atom above the lowest, with another gap and another ranking of the magnetic orders.", "r²SCAN+rVV10 can choose the wrong magnetic order, or give one to a crystal that really has none."], "caution": "The crystal's structure or ground state is in some doubt; see the notes after the results.", "structure": {"cell": {"a": 9.275, "b": 4.315, "c": 11.945, "beta": 110.2}, "sites": [["Rb", "2e", 0.2322, 0.25, 0.2846], ["Pu", "2e", 0.6318, 0.25, 0.1628], ["Ge", "2e", 0.1203, 0.25, 0.5515], ["Te", "2e", 0.107, 0.25, 0.7706], ["Te", "2e", 0.6257, 0.25, 0.8989], ["Te", "2e", 0.6724, 0.25, 0.4365]], "relaxed_in": "r²SCAN+rVV10", "starting_structure": "a calculated one from the Alexandria database"}, "values": {"band_gap_eV": 1.07, "gap_type": "indirect", "valence_top_at": "near k = (0, 0.05, 0)", "conduction_bottom_at": "zone-boundary point k = (0, 0, 0.5)", "least_direct_gap_eV": 1.13, "least_direct_gap_at": "Γ", "band_gap_with_spin_orbit_eV": null}, "ground_state": {"method": "r²SCAN+rVV10", "program": "dft", "energy_above_hull_meV_per_atom": 38, "band_gap_eV": 0.55, "band_gap_with_spin_orbit_eV": 0.39, "magnetic_order": "ferromagnetic", "kind_of_order_is_decided_in_this_method": false}, "notes_on_the_results": {"notes": ["At their nearest, the two edges' k-points lie 0.29 Å⁻¹ apart.", "Both edges belong to the majority spin.", "HSE06 with spin–orbit coupling isn't set up here for magnets. The change that the coupling makes in r²SCAN+rVV10 would leave a gap of 0.90 eV, but what it does to this partly filled shell there needn't hold in HSE06.", "The remaining notes are on the crystal's structure and ground state.", "The ground state's moments on plutonium are the spins alone, without the orbital moments that spin–orbit coupling brings. The real moments on plutonium, and their order, may be quite different, or they may vanish.", "The magnetic order is undecided, since the lowest states are too close to rank with confidence."]}, "run_times": {"this_property": ["HSE06 single point with band energies, 2 runs (12 atoms, 18 k-points, bands at 9 k-points, spin-polarised): 36 to 75 min each on 16 vCPUs (Intel Xeon).", "PBEsol+U single point, 2 runs (12 atoms, 8 k-points, spin-polarised): 28 to 94 s each on 4 vCPUs (Intel Xeon).", "PBEsol+U search for the lowest filling of the orbitals (12 atoms, 8 k-points, spin-polarised, light settings): 7.9 min on 4 vCPUs (Intel Xeon).", "Together these used 30 vCPU-hours."]}}